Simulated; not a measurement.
{"formula": "KLiFe2Br8", "space_group": "P-3", "property": "band gap", "method": {"name": "HSE06, without phonons or spin–orbit coupling", "program": "dft", "known_error": "In our tests on 44 magnetic insulators of 3d metals, HSE06 missed the measured gap, mostly an edge of absorption, by 0.7 eV on average, and was usually too wide."}, "notes": ["Whether the gap is direct is judged in the zone of the magnetic cell, which is twice as large as the crystal's primitive cell and folds its bands.", "Excitations within a partly filled d shell can absorb light far below this gap.", "The remaining notes are on the crystal's structure and ground state.", "r²SCAN+U+rVV10 can choose the wrong magnetic order, or give one to a crystal that really has none."], "structure": {"cell": {"a": 6.629, "c": 9.371}, "sites": [["K", "1a", 0, 0, 0], ["Li", "1b", 0, 0, 0.5], ["Fe", "2d", "1/3", "2/3", 0.2534], ["Br", "2d", "1/3", "2/3", 0.0031], ["Br", "6g", -0.0045, 0.324, 0.326]], "relaxed_in": "r²SCAN+U+rVV10 (U = 2.5 eV on Fe)", "starting_structure": "a calculated one from the Alexandria database"}, "values": {"band_gap_eV": 3.0, "gap_type": "indirect, but nearly direct", "least_direct_gap_eV": 3.02, "sizes_of_the_largest_moments_within_atomic_spheres_μB": {"Fe": 3.92, "Br": 0.15}}, "ground_state": {"method": "r²SCAN+U+rVV10", "program": "dft", "energy_above_hull_meV_per_atom": 21, "band_gap_eV": 2.19, "magnetic_order": "antiferromagnetic"}, "run_times": {"this_property": ["HSE06 single point with band energies (24 atoms, 12 k-points, bands at 5 k-points, spin-polarised): 2.2 min on 32 vCPUs (Intel Xeon)."]}}